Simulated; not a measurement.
{"formula": "Ba3MgTa2O9", "space_group": "P-3m1", "property": "point defect", "of": {"defect": "Ti on Ta's site"}, "method": {"name": "HSE06 supercell at one k-point, with the atoms held where r²SCAN left them after a search in PBEsol, and corrected for its size", "program": "VASP 6.6.1, with our DFT code for the band gap and the permittivities, and pydefect 0.10.1 for the correction", "known_error": "Only two deep acceptors' levels were checked, which were 0.06 and 0.13 eV deeper than measured; it binds localised holes less deeply than our study in r²SCAN, by up to 2 eV in the widest gaps."}, "notes": ["Charges from +1 to −1 were calculated, in a supercell of 90 atoms whose images lie 10.0 Å apart. There, at one mean-value k-point, away from Γ, VASP relaxed nine defect structures with PBEsol, and then, with r²SCAN, the best at each charge that the defect held. A relaxation stops, often at its first step in the second functional, once it is predicted to gain under 4 meV more in the first or 8 meV in the second, and that gain is counted. One that runs out of steps may have up to 50 meV left. The size correction (after Kumagai and Oba) uses a static permittivity of 23 to 30 by axis.", "Where Ti has a partly filled d or f shell, its levels are less sure, since its structures and spins come from semilocal functionals, and a hybrid too can misplace such a shell.", "This Ti has no valence electron left to give once the defect's charge is −1, so at +1 the further holes are on the host's atoms. Only the nearest neighbours are listed, so longer bonds may be left out.", "In such a compound of Ta, HSE06's gap may be too wide as well as too narrow, and the levels' depths err with it.", "The remaining notes are on the crystal's structure and ground state.", "In a wide-gap oxide of Ti, V, Nb, Ta, Mo or W, the gap in r²SCAN is typically 0 to 15% below the measured edge of absorption, by our tests."], "caution": "Some of these results are doubtful; see the notes after them.", "structure": {"cell": {"a": 5.781, "c": 7.103}, "sites": [["Ba", "1a", 0, 0, 0], ["Ba", "2d", "1/3", "2/3", 0.3363], ["Mg", "1b", 0, 0, 0.5], ["Ta", "2d", "1/3", "2/3", 0.823], ["O", "3e", 0.5, 0, 0], ["O", "6i", 0.1719, 0.8281, 0.6752]], "relaxed_in": "r²SCAN", "starting_structure": "a measured one from the Crystallography Open Database"}, "values": {"host_band_gap_eV": 4.86, "stable_charges": [1, -1], "transition_levels": [{"charges": "+1/-1", "above_valence_band_eV": 0.92, "below_conduction_band_eV": 3.94}]}, "ground_state": {"method": "r²SCAN", "program": "our DFT code", "energy_above_hull_meV_per_atom": 0, "magnetic_order": "none"}, "notes_on_the_results": {"notes": ["VASP then ran HSE06 on three of the defect's structures and on the perfect cell, with the atoms held. Those are the states that were stable in r²SCAN or might become so, with any other spin that lay lowest in PBEsol but that neither of the two could hold, and the hybrid hasn't tested any other charge. The valence-band top is the perfect cell's highest level, moved by r²SCAN's step from its k-point to the true top, and the gap of 4.9 eV is HSE06's by our DFT code. These values leave out spin–orbit coupling, which narrows the ground state's gap by 0.09 eV.", "As the Fermi level rises through the gap, the defect's charge goes from +1 to −1. (+1/−1) lies 0.92 eV above the valence-band top and 3.94 eV below the conduction-band bottom. It takes more than one electron at once (negative U), and there the charge 0 lies 0.21 eV higher.", "Counting from the valence-band top, the study from r²SCAN's energies, in the same gap, has (+1/0) unsettled at 0.64 eV; (0/−1) at 0.97 eV. That study's energy at a charge of 0 isn't plain r²SCAN's, whose self-interaction tends to spread a carrier. The trapped hole's energy is taken from its orbital, as calculated in the same structure without that carrier.", "At a charge of −1, it has 6 O at 1.87 to 2.18 Å, where Ta had 6 O at 1.93 to 2.09 Å. At a charge of +1, it has 6 O at 1.82 to 2.23 Å, where Ta had 6 O at 1.93 to 2.09 Å, and lies 0.4 Å off the site, and two O have formed a bond of 1.52 Å.", "With self-interaction taken out, the study in r²SCAN traps a hole 0.97 eV from the valence-band top, at a charge of 0. Methods can differ by half an eV or more on such a carrier, even on one structure."]}, "run_times": {"this_property": ["Our DFT code, r²SCAN single point (15 atoms, 4×4×4 k-mesh): 9 s on 4 vCPUs (AMD EPYC).", "Our DFT code, HSE06 single point with band energies (15 atoms, 36 k-points, bands at 1 k-point): 26 s on 16 vCPUs (AMD EPYC).", "Our DFT code, r²SCAN single point with band energies (15 atoms, 100 k-points, bands at 4 k-points): 12 s on 4 vCPUs (AMD EPYC).", "Our DFT code, r²SCAN DFPT Γ-point phonons, permittivity and Born charges with their ground state (15 atoms, 4×4×4 k-mesh, further k-points of its own for the field's response): 30 s on 16 vCPUs (AMD EPYC).", "pydefect, finite-size charge corrections, 17 runs: 2 to 3 s each on 4 vCPUs, summing to 45 s.", "Its runs, timed or not, include those on the perfect crystal, and the semilocal search for the defect's structures."]}}